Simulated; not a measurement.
{"subject": "a clean grain boundary", "material": "Ta (bcc)", "boundary": "Σ51 (772)[1-10] symmetric tilt boundary", "method": "Plane-wave PAW DFT in our DFT code, at 0 K, without vibrations or spin–orbit coupling. The cell is a periodic bicrystal of 154 atoms, with two equivalent boundaries about 13 Å apart. r²SCAN relaxed its atoms (to 0.01 eV/Å, from a shaken start in place of the program's test for saddles) and its third vector, with the other two held at r²SCAN's bulk lattice. The boundary's energy is the bicrystal's excess over the perfect crystal, on the same k-points in the plane. The work of separation is the energy to part one boundary into two faces in the same repeat, so it has no plastic work and no larger reconstruction. The faces are as the cut leaves them, and may keep part of the boundary. r²SCAN relaxed the faces on a coarser mesh, and their energy is on the bicrystal's. The values in PBEsol and RPBE are single points on r²SCAN's structures, scaled evenly to each method's own bulk volume. The bicrystal's mesh has 32 k-points, a Gaussian smearing of 0.15 eV is extrapolated to none, and the smooth cutoff's middle is 450 eV in r²SCAN, 450 eV in PBEsol and 450 eV in RPBE. The search for lower electronic states was on for these energies.", "search": "Potentials only proposed the structures. 2,075 trials, many with annealing, varied the grains' slide and the boundary's number of atoms, in repeats of up to 2 coincidence cells. Most ran on the learned potential NEP89, and the learned potential PET-MAD ranked the best. The first two searches, which were independent, ended on the same energy. r²SCAN relaxed 8 candidates, and this is the lowest that ended soundly, or the simplest within 0.003 J/m² plus 0.7% of it. The cut is the weakest that the potential found among 128 flat and wavy ones, with the two weakest compared in r²SCAN.", "lab_check": "This sort missed its lab check, of clean boundaries in metals. The median of three of our higher-energy boundaries stood for a polycrystal. The energies were measured hot, and ours are at 0 K. Works of separation are unchecked.", "our_tests": "These are of samples from all our crystals. Of 62 boundaries searched again, about three times as long and from other seeds, 4 fell by 3 to 5% in energy and no other by over 1%. In 30, grains 1.7 times as thick changed the energy by 1.3% on average (at most 6.5%), and the excess volume by 0.03 Å (10% of its mean). Relaxing 13 again, with no symmetry and the program's own tolerances and test for saddles, left 12 within 0.5%, while one grain of the other transformed. On six, VASP's r²SCAN was within 3% of our DFT code's in the work of separation, and in the energy within 4%, or 0.003 J/m² for a twin of 0.02.", "doubts": ["Some of these results are doubtful; see the notes after them."], "geometry": {"relation": "The upper grain is the lower one turned by 180° about the boundary's normal.", "disorientation_deg": 22.8, "lower_grain's_directions": {"x": "[1-10]", "y": "[11-7]"}, "r²SCAN_lattice_constants_A": [3.305, 3.305, 3.305], "in_series": ["symmetric tilt about [1-10], at 157.2° (the tilt angle, which is 0° on (001))"]}, "boundary_energy_J_m2": {"r²SCAN": 1.317, "PBEsol": 1.341, "RPBE": 1.226}, "work_of_separation_J_m2": {"r²SCAN": 4.27, "PBEsol": 4.32, "RPBE": 3.63}, "agreement": "The methods agree on the sign of the boundary's energy, and span 9% of r²SCAN's value. The methods agree on the sign of the work of separation, and span 16% of r²SCAN's value.", "r²SCAN_plain_faces": {"about": "r²SCAN relaxed the perfect crystal's slab, 14 Å thick or more and in its smallest repeat, at the flat cut on this plane that the potential found weakest. Where the grains' planes differ, it's the mean of their two slabs. The work to those faces is the work of that cleaving less the boundary's energy.", "work_of_cleaving_the_perfect_crystal_J_m2": 5.58, "work_of_separation_to_those_faces_J_m2": 4.26}, "r²SCAN_form": {"about": "A bond joins atoms within 3.99 Å. An atom is disturbed if its nearest shells, of twelve or more atoms, lie, as a root mean square, over a tenth of the shortest bond from their places in either grain. A hole's radius is the distance from its middle to the nearest nucleus. Counts are for one boundary.", "excess_volume_A3_per_A2": 0.11, "repeat_in_coincidence_cells": 2, "repeat's_area_A2": 110.3, "the_boundary's_plane_is": "no mirror or glide plane", "disturbed_atoms_per_nm2": 33.5, "net_bonds_missing_per_nm2": 1.8, "bonds_cut_in_separation_per_nm2": 56.2, "shortest_distances_A": {"bicrystal": {"Ta–Ta": 2.62}, "bulk": {"Ta–Ta": 2.86}}, "roomiest_hole's_radius_A": {"bicrystal": 2.19, "bulk": 1.85}}, "r²SCAN_sites": {"about": "The 12 most disturbed of the boundary's unlike sites, and then the bulk's.", "columns": ["element", "height_over_the_boundary_A", "in_each_repeat", "bonds", "shortest_bond_A", "mean_bond_A", "voronoi_volume_A3", "bader_charge_e"], "rows": [["Ta", 0.0, 1, 12, 2.73, 2.92, 17.1, -0.17], ["Ta", 0.08, 2, 15, 2.62, 3.22, 19.9, 0.12], ["Ta", 0.97, 2, 16, 2.88, 3.24, 20.2, 0.24], ["Ta", 0.8, 2, 13, 2.68, 2.98, 17.3, -0.06], ["Ta", 0.87, 2, 13, 2.67, 3.03, 17.4, -0.22], ["Ta", 2.22, 2, 13, 2.62, 3.09, 18.0, -0.31], ["Ta", 2.03, 2, 13, 2.73, 3.01, 18.1, -0.04], ["Ta", 2.51, 2, 13, 2.71, 3.0, 17.6, -0.1], ["Ta", 2.41, 2, 16, 2.84, 3.19, 19.5, 0.23], ["Ta", 1.12, 2, 13, 2.62, 2.97, 17.2, -0.09], ["Ta", 2.56, 2, 13, 2.7, 3.03, 17.6, -0.23], ["Ta", 1.11, 2, 13, 2.62, 2.96, 16.9, -0.1], ["Ta", "bulk", null, 14, 2.86, 3.05, 18.0, 0.0]]}, "r²SCAN_other_forms": [{"repeat_in_coincidence_cells": 2, "boundary_energy_J_m2": 1.362, "excess_volume_A3_per_A2": 0.16}, {"repeat_in_coincidence_cells": 2, "boundary_energy_J_m2": 1.384, "excess_volume_A3_per_A2": 0.16}], "r²SCAN_structure": {"about": "The relaxed bicrystal, in Cartesian Å. One boundary lies at z = 12.71, and the other at about 0.", "cell": [[9.347, 0.0, 0.0], [0.0, 11.801, 0.0], [0.0, 0.0, 25.42]], "atoms": ["Ta 7.01 8.05 0.00", "Ta 0.68 8.09 0.08", "Ta 8.24 5.64 0.80", "Ta 3.42 5.56 0.87", "Ta 8.19 10.58 0.97", "Ta 1.13 3.74 1.11", "Ta 5.86 3.78 1.12", "Ta 8.18 2.18 1.16", "Ta 3.49 2.20 1.19", "Ta 1.15 0.59 1.23", "Ta 5.85 0.59 1.27", "Ta 3.49 10.81 1.33", "Ta 5.75 9.37 2.03", "Ta 1.20 9.50 2.22", "Ta 5.81 6.32 2.41", "Ta 8.23 7.84 2.51", "Ta 3.39 7.80 2.56", "Ta 1.15 6.08 2.74", "Ta 8.17 4.37 3.20", "Ta 3.50 4.33 3.23", "Ta 5.85 2.61 3.47", "Ta 1.15 2.65 3.49", "Ta 8.17 1.04 3.66", "Ta 3.50 1.07 3.69", "Ta 5.82 11.32 4.02", "Ta 1.18 11.38 4.08", "Ta 8.17 9.80 4.40", "Ta 3.51 9.77 4.40", "Ta 5.84 8.12 4.71", "Ta 1.15 8.11 4.80", "Ta 8.18 6.51 5.08", "Ta 3.48 6.50 5.08", "Ta 5.83 4.91 5.30", "Ta 1.15 4.88 5.39", "Ta 8.17 3.23 5.70", "Ta 3.50 3.22 5.72", "Ta 5.84 1.59 6.01", "Ta 1.15 1.61 6.06", "Ta 8.17 11.79 6.34", "Ta 3.50 0.01 6.37", "Ta 5.83 10.19 6.65", "Ta 1.17 10.21 6.70", "Ta 8.17 8.58 6.99", "Ta 3.49 8.57 7.01", "Ta 5.83 6.92 7.32", "Ta 1.16 6.89 7.41", "Ta 8.16 5.30 7.63", "Ta 3.50 5.29 7.63", "Ta 5.82 3.69 7.91", "Ta 1.17 3.68 8.00", "Ta 8.18 2.03 8.31", "Ta 3.49 2.00 8.31", "Ta 5.86 0.42 8.63", "Ta 1.14 0.49 8.69", "Ta 8.17 10.73 9.02", "Ta 3.49 10.76 9.05", "Ta 5.82 9.15 9.22", "Ta 1.18 9.19 9.24", "Ta 8.18 7.47 9.48", "Ta 3.50 7.43 9.51", "Ta 5.82 5.72 9.97", "Ta 8.06 4.00 10.15", "Ta 3.55 3.96 10.20", "Ta 1.14 5.48 10.30", "Ta 5.87 2.30 10.49", "Ta 1.08 2.43 10.68", "Ta 8.16 0.99 11.38", "Ta 1.17 11.21 11.44", "Ta 5.82 11.21 11.48", "Ta 8.17 9.60 11.52", "Ta 3.51 9.62 11.55", "Ta 1.19 8.02 11.59", "Ta 5.81 8.06 11.60", "Ta 3.52 1.22 11.74", "Ta 8.10 6.24 11.84", "Ta 3.56 6.16 11.91", "Ta 5.35 3.71 12.63", "Ta 2.34 3.75 12.71", "Ta 8.67 3.71 12.79", "Ta 1.11 6.16 13.51", "Ta 5.92 6.24 13.58", "Ta 1.16 1.22 13.68", "Ta 8.21 8.06 13.82", "Ta 3.49 8.02 13.83", "Ta 1.16 9.62 13.87", "Ta 5.85 9.60 13.90", "Ta 8.20 11.21 13.94", "Ta 3.50 11.21 13.98", "Ta 5.86 0.99 14.04", "Ta 3.59 2.43 14.74", "Ta 8.15 2.30 14.93", "Ta 3.53 5.48 15.12", "Ta 1.12 3.96 15.22", "Ta 5.96 4.00 15.27", "Ta 8.20 5.72 15.45", "Ta 1.18 7.43 15.91", "Ta 5.84 7.47 15.94", "Ta 3.50 9.19 16.18", "Ta 8.20 9.15 16.20", "Ta 1.18 10.76 16.37", "Ta 5.85 10.73 16.40", "Ta 3.53 0.49 16.73", "Ta 8.17 0.42 16.79", "Ta 1.18 2.00 17.11", "Ta 5.84 2.03 17.11", "Ta 3.50 3.68 17.42", "Ta 8.20 3.69 17.51", "Ta 1.17 5.29 17.79", "Ta 5.86 5.30 17.79", "Ta 3.52 6.89 18.01", "Ta 8.19 6.92 18.10", "Ta 1.18 8.57 18.41", "Ta 5.85 8.58 18.43", "Ta 3.50 10.21 18.72", "Ta 8.19 10.19 18.77", "Ta 1.18 0.01 19.05", "Ta 5.85 11.79 19.08", "Ta 3.52 1.61 19.36", "Ta 8.18 1.59 19.41", "Ta 1.18 3.22 19.70", "Ta 5.85 3.23 19.72", "Ta 3.52 4.88 20.03", "Ta 8.19 4.91 20.12", "Ta 1.19 6.50 20.34", "Ta 5.84 6.51 20.34", "Ta 3.52 8.11 20.62", "Ta 8.18 8.12 20.71", "Ta 1.17 9.77 21.02", "Ta 5.86 9.80 21.02", "Ta 3.49 11.38 21.34", "Ta 8.20 11.32 21.40", "Ta 1.17 1.07 21.73", "Ta 5.85 1.04 21.76", "Ta 3.53 2.65 21.93", "Ta 8.17 2.61 21.95", "Ta 1.17 4.33 22.19", "Ta 5.85 4.37 22.22", "Ta 3.53 6.08 22.68", "Ta 1.28 7.80 22.86", "Ta 5.79 7.84 22.91", "Ta 8.21 6.32 23.01", "Ta 3.47 9.50 23.20", "Ta 8.27 9.37 23.39", "Ta 1.18 10.81 24.09", "Ta 8.18 0.59 24.15", "Ta 3.52 0.59 24.19", "Ta 1.18 2.20 24.23", "Ta 5.84 2.18 24.26", "Ta 8.16 3.78 24.30", "Ta 3.54 3.74 24.31", "Ta 5.83 10.58 24.45", "Ta 1.25 5.56 24.55", "Ta 5.78 5.64 24.62", "Ta 4.00 8.09 25.34"]}, "notes_on_the_results": {"doubts": ["The grains are distorted even in their middles (an atom's neighbours lie up to 0.18 Å from their places), so the two boundaries interact. ", "Its other forms may differ from it only in their grains' thickness.", "In r²SCAN the cleaved cell is spin-polarised."]}, "run_times": ["search for the boundary's low forms, on the learned potential NEP89 (in LAMMPS) and the learned potential PET-MAD, 2 runs: 892 to 1,016 s each on 16 vCPUs (Intel Xeon).", "r²SCAN relaxation of the bulk, in our DFT code (1 atoms): 16 s on 16 vCPUs (AMD EPYC).", "r²SCAN relaxation of one form of the boundary, with single points of it and of the perfect crystal, in our DFT code, 5 runs (154 to 162 atoms): 1,398 to 2,127 s each on 32 vCPUs (AMD EPYC 9755, Intel Xeon).", "r²SCAN relaxation of one form of the boundary, with single points of it and of the perfect crystal, in our DFT code, 3 runs (78 to 82 atoms): 667 to 995 s each on 16 vCPUs (Intel Xeon 6975P-C).", "r²SCAN single points of the bicrystal and the perfect crystal, in our DFT code, 3 runs (154 to 160 atoms): 166 to 198 s each on one H100.", "search for the weakest cut, on the learned potential PET-MAD (154 atoms): 90 s on 16 vCPUs (AMD EPYC).", "r²SCAN relaxation and single point of the cleaved cell, in our DFT code, 3 runs (43 to 154 atoms): 75 to 405 s each on one H100.", "PBEsol relaxation of the bulk, in our DFT code (1 atoms): 15 s on 16 vCPUs (AMD EPYC).", "PBEsol single points of the bicrystal and the perfect crystal, in our DFT code (154 atoms): 98 s on one H100.", "PBEsol single point of the cleaved cell, in our DFT code (154 atoms): 69 s on one H100.", "RPBE relaxation of the bulk, in our DFT code (1 atoms): 19 s on 16 vCPUs (AMD EPYC).", "RPBE single points of the bicrystal and the perfect crystal, in our DFT code (154 atoms): 83 s on one H100.", "RPBE single point of the cleaved cell, in our DFT code (154 atoms): 78 s on one H100.", "search for the perfect crystal's weakest flat cut, on the learned potential PET-MAD (43 atoms): 21 s on 8 vCPUs (Intel Xeon)."]}